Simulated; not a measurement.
{"formula": "Ti6Au2ON", "space_group": "Fm-3m", "property": "electric field gradients and quadrupole couplings", "method": {"name": "r²SCAN", "program": "dft", "known_error": "In our tests on 74 crystals, none a known magnet or with a U, 83 quadrupole couplings lay typically 10% from the measured ones, but small ones can be far off, and in four salts with nearly degenerate d orbitals Fe's Mössbauer splittings were mostly 1.6 to 3 times too large."}, "notes": ["The gradients are for atoms at rest. Vzz is the tensor's principal value of largest size. A coupling is the size of eQVzz/h, for the isotope's tabulated quadrupole moment Q (Stone, IAEA, INDC(NDS)-0833, 2021).", "Spin–orbit coupling is left out, which can move the gradients at and beside Au. In our tests it moved some heavy elements' by next to nothing, and Bi's in Bi₂Se₃ by over half.", "The gradients are those of the magnetic state, whose order, uneven filling of the orbitals or slight distortion can give a site a gradient or an asymmetry that the structure's symmetry forbids. Where it makes a site's atoms differ, the largest is given. An NQR line leaves out the hyperfine field of that order, which would split it.", "The remaining notes are on the crystal's structure and ground state.", "r²SCAN can give a metal moments that are too large, or that the real one lacks, and can choose the wrong order."], "values": {"sites": {"Ti": {"Vzz_1e21_V_per_m2": -4.09, "asymmetry": 0.0, "Vzz_axis": "along ⟨100⟩ (along its bonds to N and O)", "isotope": "49Ti", "quadrupole_coupling_size_MHz": 24.4, "highest_NQR_line_MHz": 5.23}, "Au": {"Vzz_1e21_V_per_m2": 0.0}, "O": {"Vzz_1e21_V_per_m2": 0.0}, "N": {"Vzz_1e21_V_per_m2": 0.0}}}, "structure": {"cell": {"a": 8.233}, "sites": [["Ti", "24e", 0.2523, 0, 0], ["Au", "8c", 0.25, 0.25, 0.25], ["O", "4a", 0, 0, 0], ["N", "4b", 0.5, 0.5, 0.5]], "relaxed_in": "r²SCAN", "starting_structure": "a calculated one from the Alexandria database"}, "ground_state": {"method": "r²SCAN", "program": "dft", "energy_above_hull_meV_per_atom": 0, "magnetic_order": "ferromagnetic"}, "notes_on_the_results": {"notes": ["Among the atoms of Ti, Vzz lies along 3 different directions."]}, "run_times": {"this_property": ["r²SCAN single point with electric field gradients, 2 runs (10 atoms, spin-polarised): 18 s (11×11×11 k-mesh) and 22 s (14×14×14 k-mesh) on 16 vCPUs (AMD EPYC)."]}}